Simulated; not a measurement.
{"formula": "Zr3Co", "space_group": "Cmcm", "property": "optical response and colour of a metal", "method": {"name": "r²SCAN", "program": "dft", "known_error": "In our tests on 21 metals, its reflectance near 633 nm missed the measured one by 4 percentage points in the median, but by 19 to 28 in copper, TiN and AuAl₂, and in an earlier test by 38 in VN."}, "notes": ["The spectrum is that of independent particles, without local fields or spin–orbit coupling. The free electrons' damping isn't calculated, but taken as 0.1 eV. The transitions between bands are smeared by 0.1 eV, and their lifetimes, which would smooth peaks and dips, are left out.", "A reflectance is a flat surface's at normal incidence, and the colour is that of its mirror reflection in daylight. They and ε are means over polarisations. The film is free-standing and has that mean ε, and the sunlight is AM1.5G. The sphere is far smaller than the wavelength, and a value for a range is a mean over photon energy.", "These are the figures of the magnetic order that is given, and can change much with that order. The plasma energy and colour can be far off if the moments are false.", "The lowest plasmon is taken as the first energy at which ε₁ rises through zero with an ε₂ under 2, or under 5 if that zero is sharp. The strongest peak of energy loss can lie far higher. Over 8 eV ε₁ often grazes zero, so the plasmon can be many eV wide, and another zero could have counted. Its energy hasn't been tested against measurement.", "The remaining notes are on the crystal's structure and ground state.", "r²SCAN puts the magnetic metals Cr, Fe and Co too low in energy beside many of their compounds, so one that has been made can seem unstable, most of all where that element is among its competing phases.", "r²SCAN can give a metal moments that are too large, or that the real one lacks, and can choose the wrong order."], "caution": "The crystal's structure or ground state is in some doubt; see the notes after the results.", "structure": {"cell": {"a": 3.201, "b": 10.822, "c": 9.206}, "sites": [["Zr", "4c", 0, 0.0831, 0.25], ["Zr", "8f", 0, 0.3666, 0.0557], ["Co", "4c", 0, 0.7746, 0.25]], "relaxed_in": "r²SCAN", "starting_structure": "a measured one from the Crystallography Open Database"}, "values": {"unscreened_plasma_energy_of_free_electrons_eV": 2.08, "least_unscreened_plasma_energy_over_polarisations_eV": 1.63, "polarisation_of_plasmon_and_onset": "along a", "lowest_plasmon_eV": 16.25, "interband_onset_eV": null, "reflectance_percent": {"450 nm": 55, "550 nm": 60, "633 nm": 59, "650 nm": 59}, "permittivity_at_633_nm": {"ε1": -0.75, "ε2": 26}, "interband_ε2": {"0.5 eV": 84, "0.75 eV": 69, "1 eV": 46, "1.25 eV": 38, "1.5 eV": 31, "2 eV": 26, "3 eV": 17, "5 eV": 9.7}, "plasmonic_quality_−ε1/ε2_at_633_nm": 0.03, "colour_CIELAB": {"L*": 81, "a*": -2, "b*": 3, "C*": 4}, "sunlight_absorbed_by_an_opaque_piece_percent": 39, "daylight_through_a_10_nm_film_percent": 18, "width_of_hyperbolic_range_eV": 0.0, "absorption_of_a_small_sphere_in_water_um2_per_um3": {"400 to 700 nm": 13, "700 to 1350 nm": 4.1}, "mean_interband_ε2_from_800_to_2500_nm": 52}, "ground_state": {"method": "r²SCAN", "program": "dft", "energy_above_hull_meV_per_atom": 24, "magnetic_order": "antiferromagnetic"}, "notes_on_the_results": {"notes": ["The free electrons' plasma energy is 2.08 eV (2.6 along a, 1.6 along b and 1.9 along c). The plasmon is given for light polarised along a, where the crystal conducts best. That polarisation's ε₁ first rises through zero at 0.33 eV, but with an ε₂ of 116 that is too damped to count as a plasmon. The lowest zero that is sharp, or has little loss, is the plasmon at 16.25 eV.", "For light polarised along a, the ε₂ of the transitions between bands is already over 1 at 0.3 eV, the lowest energy that is looked at, so no onset is given. A clear window, in which it stays under 1 just above the plasmon, is looked for only where the plasmon lies under 5 eV.", "At 633 nm, by axis, ε is 2.2 + 28i along a, −1.6 + 23i along b and −2.9 + 27i along c. Depending on the polarisation, it reflects 58% along a, 57% along b and 61% along c, a contrast of 3 points by the unrounded values.", "The absorption of a small sphere of it in water has no strong, clear peak between 0.5 and 5 eV, but rises to 54 μm² per μm³ by 5 eV. The sphere's plasmon needs ε₁ near −3.5 and a small ε₂.", "From 0.74 eV to 2.30 eV, ε₁ is negative for one polarisation and positive for another. But to count as hyperbolic it has to be larger in size than ε₂ in both, and no such range is 0.05 eV wide. Within that stretch it comes nearest at 1.84 eV, where ε is 3.9 + 30i along a, −2.9 + 25i along b and −2.1 + 29i along c.", "The remaining notes are on the crystal's structure and ground state.", "Learned potentials relaxed some other structures of this formula and put them higher, and DFT didn't calculate them, so one may still be lower."]}, "run_times": {"this_property": ["r²SCAN single point with independent-particle optics (16 atoms, 320 k-points, 172 empty bands, spin-polarised): 2.3 h on 16 vCPUs (AMD EPYC)."]}}